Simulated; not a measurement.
{"material": "amorphous Sm₀.₇Si₀.₃O₁.₆₅ on 4H-SiC", "family": "amorphous insulators on GaN and silicon carbide", "design": {"channel": "4H-SiC", "host": "Sm", "guest": "Si", "share": 0.3, "nitrogen": 0}, "what": "one cell of amorphous Sm₀.₇Si₀.₃O₁.₆₅", "formula": "Sm26O61Si11", "method": "Quenched from the melt with the learned potential PET-MAD, which also gave the vibrations, and relaxed with its cell in r²SCAN (our DFT code). The gap with vibrations is from one snapshot, so its difference from the gap at rest is noisy. A gap is at Γ. It passes over one filled level for every 20 anions, and up to as many empty ones that are spread over fewer than ten atoms. The optical permittivity is from r²SCAN in VASP.", "check_against_measurements": {"summary": "Barriers for holes were compared with 18 photoemission values from three groups, mostly of simple oxides on GaN. A change of insulator within one group's values was 0.63 eV off, against 1.03 eV for predicting no change, but among the metal oxides alone it was hardly better than predicting no change. Barriers for electrons failed the same check (1.6 eV off, no better than no change), and oxynitrides, the interface's own dipole and the other properties are unchecked.", "properties": {"barrier for holes": {"bar": "missed, with an error in a change of 0.63 eV, where 0.5 was allowed and predicting no change gives 1.03", "least_change_taken_as_resolved": "0.65 eV"}}, "failed": {"barrier for electrons": "an error in a change of 1.63 eV, against a bar of 0.50 and 1.60 for predicting no change"}}, "known_limit": "Against 12 measured cases on GaN and SiC, ten of this method's conduction edges were within about 0.8 eV, as often high as low. MgO's was about 3 eV too low, and that of an oxide of Al and Ti 1.5 eV too high. So a change in the barrier for electrons between insulators was no better than predicting none. Where our DFT code holds a lanthanide's 4f shell in the core, it uses pslibrary's PAW files with an added f projector. That projector was set by agreement with VASP, so a repeat in VASP isn't wholly independent.", "caveats": ["The learned potential treated Sm as Y. DFT has Sm with its 4f shell in the core, so the edges leave out any 4f levels.", "By our own rule, a cell is partly crystallised if its cations' strongest Bragg peak is over half a perfect crystal's. Glassy ones have 0.15 to 0.4 of it, and some lie between.", "The hybrid's gaps of these glasses can miss those of real films by about 2 eV either way. Silica's is 9.9 eV against a measured 8.9 (Afanas'ev and Stesmans, 2000), and MgO's barriers on GaN are 2.3 eV for holes and 0.1 for electrons, against a measured 1.2 and 2.8 (Supardan and colleagues, 2019)."], "quench_ps": 14.1, "partly_crystallised": false, "density_g_cm3": 5.373, "optical_permittivity_zz": 3.207, "gap_ev": {"r2scan": 4.019, "hse06": 5.005, "dielectric_dependent_pbe0": 6.293, "dielectric_dependent_pbe0_with_vibrations": 6.065}, "cations": {"Si": {"anions_around": 4.091, "median_bond_angstrom": 1.635}, "Sm": {"anions_around": 6.154, "median_bond_angstrom": 2.347}}, "largest_force_left_ev_angstrom": 0.043, "structure_from_learned_potential": {"lattice_angstrom": [[11.484, 0.0, 0.0], [0.0, 11.484, 0.0], [0.0, 0.0, 11.484]], "sites_fractional": [["O", 0.9585, 0.4472, 0.6941], ["O", 0.8426, 0.5933, 0.5618], ["O", 0.4077, 0.6257, 0.0013], ["O", 0.3719, 0.4159, 0.1514], ["Si", 0.1632, 0.0433, 0.5155], ["Sm", 0.567, 0.142, 0.7694], ["O", 0.2177, 0.0621, 0.869], ["Si", 0.5362, 0.5783, 0.9789], ["Sm", 0.7162, 0.4261, 0.5536], ["O", 0.4996, 0.8885, 0.3447], ["O", 0.0396, 0.6578, 0.6744], ["Si", 0.2844, 0.9939, 0.7626], ["O", 0.1114, 0.487, 0.4744], ["O", 0.1648, 0.5241, 0.2674], ["O", 0.846, 0.8617, 0.6539], ["Si", 0.5639, 0.677, 0.7387], ["Sm", 0.5919, 0.0469, 0.4504], ["O", 0.9891, 0.0204, 0.7694], ["Sm", 0.0191, 0.3169, 0.5218], ["Sm", 0.9681, 0.496, 0.2804], ["O", 0.7001, 0.307, 0.6925], ["O", 0.2375, 0.0694, 0.6409], ["Sm", 0.3391, 0.2808, 0.5633], ["O", 0.5541, 0.4181, 0.4651], ["Sm", 0.7679, 0.8142, 0.855], ["Sm", 0.0457, 0.3264, 0.0554], ["Sm", 0.9571, 0.6351, 0.964], ["O", 0.3229, 0.4161, 0.4067], ["Si", 0.7286, 0.6642, 0.1445], ["O", 0.9367, 0.2112, 0.6515], ["O", 0.6502, 0.0503, 0.6269], ["O", 0.9899, 0.2061, 0.9183], ["O", 0.2275, 0.3805, 0.9945], ["Si", 0.9177, 0.5841, 0.6811], ["Sm", 0.801, 0.2397, 0.2869], ["Sm", 0.3063, 0.724, 0.8548], ["Sm", 0.7304, 0.7469, 0.5582], ["O", 0.7072, 0.8751, 0.4163], ["Sm", 0.6818, 0.3601, 0.0413], ["O", 0.7033, 0.2046, 0.9077], ["O", 0.4285, 0.2518, 0.7221], ["Sm", 0.3808, 0.0448, 0.0181], ["Sm", 0.0321, 0.8515, 0.7014], ["Sm", 0.9821, 0.9983, 0.9561], ["Sm", 0.2352, 0.5553, 0.0901], ["O", 0.2326, 0.7454, 0.1784], ["O", 0.8629, 0.3749, 0.4283], ["O", 0.9609, 0.3187, 0.2223], ["O", 0.5951, 0.6639, 0.8787], ["O", 0.6179, 0.5827, 0.6473], ["O", 0.8449, 0.4131, 0.9691], ["O", 0.0922, 0.9173, 0.0841], ["O", 0.4397, 0.1773, 0.4193], ["O", 0.383, 0.2382, 0.9668], ["O", 0.2933, 0.6414, 0.4275], ["Sm", 0.4826, 0.3423, 0.2989], ["Si", 0.1918, 0.8219, 0.0648], ["O", 0.3219, 0.9761, 0.1951], ["O", 0.7949, 0.7199, 0.0324], ["Sm", 0.3682, 0.3901, 0.8429], ["O", 0.7487, 0.1493, 0.1183], ["O", 0.6317, 0.7973, 0.7138], ["O", 0.8195, 0.5977, 0.2257], ["O", 0.1464, 0.7102, 0.9816], ["Sm", 0.1678, 0.509, 0.672], ["O", 0.2285, 0.8649, 0.74], ["O", 0.239, 0.5475, 0.836], ["O", 0.2002, 0.2259, 0.1419], ["O", 0.3502, 0.4579, 0.6426], ["O", 0.5816, 0.689, 0.4276], ["O", 0.0396, 0.9844, 0.5423], ["O", 0.7642, 0.1194, 0.4264], ["O", 0.956, 0.8194, 0.8807], ["O", 0.4111, 0.2047, 0.1761], ["O", 0.428, 0.681, 0.7101], ["O", 0.1561, 0.1752, 0.4576], ["Si", 0.2259, 0.5194, 0.3922], ["Sm", 0.0976, 0.1735, 0.7663], ["O", 0.3045, 0.8655, 0.9878], ["O", 0.4203, 0.0027, 0.7887], ["O", 0.5697, 0.0447, 0.983], ["O", 0.1658, 0.3172, 0.6599], ["Sm", 0.8468, 0.0496, 0.5954], ["O", 0.5372, 0.4459, 0.9291], ["Sm", 0.2815, 0.1254, 0.2909], ["Si", 0.3203, 0.2941, 0.087], ["Sm", 0.4528, 0.5652, 0.5263], ["Si", 0.7016, 0.0907, 0.9996], ["O", 0.2432, 0.969, 0.4276], ["O", 0.6505, 0.7612, 0.214], ["O", 0.6581, 0.3452, 0.2276], ["O", 0.037, 0.5173, 0.0879], ["Si", 0.6096, 0.8, 0.3441], ["O", 0.7875, 0.9883, 0.9491], ["O", 0.8462, 0.6274, 0.7949], ["Sm", 0.3175, 0.8332, 0.3193], ["Sm", 0.8465, 0.3095, 0.807], ["O", 0.63, 0.5714, 0.0873]]}, "structure_after_r2scan": {"lattice_angstrom": [[11.552, -0.123, 0.02], [-0.123, 11.852, 0.022], [0.02, 0.022, 11.726]], "sites_fractional": [["O", 0.9558, 0.4565, 0.7093], ["O", 0.8444, 0.5889, 0.5678], ["O", 0.4113, 0.6189, 0.9935], ["O", 0.3698, 0.4098, 0.1476], ["Si", 0.1706, 0.041, 0.5188], ["Sm", 0.5643, 0.1456, 0.7728], ["O", 0.2013, 0.0486, 0.866], ["Si", 0.5411, 0.5783, 0.975], ["Sm", 0.7145, 0.4218, 0.5568], ["O", 0.505, 0.8827, 0.3409], ["O", 0.0366, 0.661, 0.6742], ["Si", 0.2799, 0.9922, 0.765], ["O", 0.1037, 0.4869, 0.4672], ["O", 0.1676, 0.5325, 0.2683], ["O", 0.8432, 0.8635, 0.6553], ["Si", 0.5654, 0.6737, 0.738], ["Sm", 0.5877, 0.0435, 0.4482], ["O", 0.9757, 0.0257, 0.7646], ["Sm", 0.0244, 0.3065, 0.5], ["Sm", 0.9674, 0.4996, 0.283], ["O", 0.6972, 0.2997, 0.6952], ["O", 0.2413, 0.0659, 0.6437], ["Sm", 0.3466, 0.2869, 0.56], ["O", 0.5419, 0.4088, 0.4771], ["Sm", 0.7658, 0.8213, 0.8558], ["Sm", 0.0445, 0.3237, 0.0589], ["Sm", 0.9536, 0.6352, 0.9682], ["O", 0.3197, 0.4278, 0.4068], ["Si", 0.7272, 0.6675, 0.1415], ["O", 0.9376, 0.2175, 0.6436], ["O", 0.6424, 0.05, 0.6273], ["O", 0.9932, 0.2088, 0.9137], ["O", 0.2277, 0.3757, 0.9949], ["Si", 0.9156, 0.587, 0.6871], ["Sm", 0.8014, 0.2391, 0.2873], ["Sm", 0.3053, 0.7232, 0.8538], ["Sm", 0.7337, 0.7428, 0.5572], ["O", 0.7103, 0.872, 0.4136], ["Sm", 0.6782, 0.3557, 0.0418], ["O", 0.707, 0.2031, 0.9082], ["O", 0.4232, 0.2541, 0.7247], ["Sm", 0.381, 0.0446, 0.0183], ["Sm", 0.032, 0.8539, 0.7008], ["Sm", 0.9936, 0.0014, 0.9562], ["Sm", 0.2367, 0.5529, 0.0884], ["O", 0.2377, 0.7444, 0.176], ["O", 0.8568, 0.3774, 0.4262], ["O", 0.9764, 0.3148, 0.2403], ["O", 0.5979, 0.6616, 0.875], ["O", 0.6185, 0.5833, 0.6481], ["O", 0.8472, 0.4094, 0.9756], ["O", 0.0978, 0.9105, 0.0873], ["O", 0.4414, 0.1789, 0.4115], ["O", 0.3833, 0.2395, 0.9646], ["O", 0.2827, 0.6421, 0.4373], ["Sm", 0.481, 0.3444, 0.2975], ["Si", 0.1939, 0.8176, 0.0663], ["O", 0.3261, 0.9738, 0.1981], ["O", 0.7905, 0.7252, 0.031], ["Sm", 0.3687, 0.3967, 0.8438], ["O", 0.7463, 0.1558, 0.1153], ["O", 0.629, 0.793, 0.7111], ["O", 0.821, 0.6005, 0.2137], ["O", 0.1447, 0.7102, 0.9855], ["Sm", 0.1619, 0.5099, 0.6692], ["O", 0.2336, 0.8649, 0.737], ["O", 0.2294, 0.5471, 0.8397], ["O", 0.2027, 0.2178, 0.1341], ["O", 0.3493, 0.4591, 0.6482], ["O", 0.582, 0.6886, 0.4225], ["O", 0.0444, 0.9885, 0.5443], ["O", 0.7627, 0.1198, 0.4279], ["O", 0.9591, 0.8247, 0.8817], ["O", 0.4124, 0.2064, 0.1704], ["O", 0.4297, 0.674, 0.7116], ["O", 0.166, 0.1679, 0.4602], ["Si", 0.221, 0.524, 0.3931], ["Sm", 0.0975, 0.1759, 0.7576], ["O", 0.3051, 0.8621, 0.9893], ["O", 0.4123, 0.009, 0.7999], ["O", 0.5736, 0.0466, 0.983], ["O", 0.162, 0.3205, 0.6444], ["Sm", 0.8431, 0.051, 0.5999], ["O", 0.5437, 0.4498, 0.9276], ["Sm", 0.2819, 0.123, 0.2894], ["Si", 0.3205, 0.2908, 0.0829], ["Sm", 0.4499, 0.5674, 0.5264], ["Si", 0.7055, 0.0932, 0.9988], ["O", 0.2485, 0.9676, 0.434], ["O", 0.655, 0.7592, 0.2157], ["O", 0.6608, 0.3491, 0.2308], ["O", 0.0372, 0.5129, 0.0901], ["Si", 0.6137, 0.7981, 0.3427], ["O", 0.7919, 0.9947, 0.9554], ["O", 0.8445, 0.6351, 0.7955], ["Sm", 0.3175, 0.8303, 0.3229], ["Sm", 0.8504, 0.311, 0.8079], ["O", 0.6278, 0.5775, 0.0858]]}, "run_times": ["r²SCAN and HSE06 on the channel's crystal in our DFT code (8 atoms): 8 s on 16 vCPUs (Intel Xeon).", "melt, quench and vibrations of the glass with PET-MAD, 6 runs (98 atoms): 965 to 2,039 s each on 4 vCPUs (AMD EPYC, Intel Xeon).", "r²SCAN relaxation of the glass in our DFT code, 6 runs (98 atoms): 148 to 1,023 s each on 16 vCPUs (Intel Xeon).", "levels of the glass in our DFT code, once with HSE06 and twice with dielectric-dependent PBE0, 6 runs (98 atoms): 251 to 638 s each on 16 vCPUs (Intel Xeon).", "melt and quench of the insulator on the channel with PET-MAD, 10 runs (278 atoms): 823 to 2,029 s each on 16 vCPUs (AMD EPYC, Intel Xeon).", "r²SCAN relaxation of the stack in our DFT code, 10 runs (374 atoms): 211 to 710 s each on 16 vCPUs (Intel Xeon)."]}